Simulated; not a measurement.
{"title": "Diffusion of Cd through Pd₂Si, by Pd vacancies", "series": ["Cd in silicides, on a metal's site", "Guests in Pd₂Si, on the Pd site"], "method": "Plane-wave PAW DFT in our DFT code, in a neutral periodic cell of the ideal crystal, of fixed size, at 0 K, with no zero-point energy or spin–orbit coupling. The learned potential PET-OMat-S 1.0 proposed starting structures, and gives none of the values. r²SCAN relaxed them with quicker settings: a 2×2×2 k-mesh, a smearing of 0.2 eV, coarser grids, larger cores for a host's late metals, and plane waves that fade out around 390 eV. r²SCAN's energies are single points at those structures, on a 6×6×5 mesh (interpolated from a coarser one) with that cutoff at 390 eV and a search for lower electronic and magnetic states, and are extrapolated from a smearing of 0.1 eV to none. PBEsol, RPBE and optB86b-vdW gave single points on the coarse mesh, with spin only where r²SCAN has moments and with those structures stretched to each one's own lattice, and take r²SCAN's correction for the mesh.", "search": "The potential found 23 forms and tried 93 paths between them. r²SCAN then made 17 relaxations, screened the saddles that could matter by single points, and made 11 climbing-image elastic bands, from bent starts. No saddle's vibrations were calculated. The search allows one vacancy, within 5.1 Å of the guest, and at most one host atom on a wrong site, so it leaves out clusters of vacancies. This is diffusion through the perfect lattice, while in a real film grain boundaries are often much faster.", "definitions": "The migration barrier is the highest saddle of the lowest path found on which the guest can travel without end, over the defect's lowest form. The pair has to travel as a whole, so the vacancy must also get round the guest, or leave it and come back. A binding energy is positive where the two attract. The activation energies are the highest saddle over the lone guest on its site, with and without the cost of making the vacancy, and hold at low temperature while few guests are paired. But where a vacancy costs less than the binding energy, most guests on these sites are paired in equilibrium, so the one with equilibrium vacancies counts from the pair, and equals the migration barrier. Clusters aren't allowed for. A guest that prefers another sort of site has to pay that difference too. A removed host atom goes to a reservoir at either of two limits. Each is where the host meets that pure element (face-centred cubic Pd; diamond-cubic Si) or, if that comes first, where the other element's vacancies cost nothing. Each method has its own limits, which are named as in r²SCAN. These are outer bounds, which ignore antisites, the host's other compounds and any that the guest would form. A relaxation volume is by how much the defect would swell the crystal at a fixed shape (which the bulk modulus also assumes), and directions are on the conventional cell's three axes.", "known_errors": "Against measurements, the main method's activation energies with equilibrium vacancies, taken at a pure element's chemical potential or midway between the two and not at these records' narrower limits, were 51% off on average (2.25 eV, and at worst 101% too high, for Mo in MoSi₂) for 10 cases in TiC, ZrC, NbC, NiAl, MoSi₂, TiSi₂, CoSi₂ and TiN, and 9 were too high. That misses our mark for the values. The other functionals erred alike. The cell's size and the search's limits explain a part. The rest, which wasn't tested, is probably that real samples are off stoichiometry, and diffuse by clusters of defects or along boundaries. So diffusion in a real film may be many decades faster. The barrier wasn't checked apart from the other terms. In tests, a final mesh 1.6 times as dense moved 9 barriers by 0.01 eV on average (0.4% of their size, and 0.03 eV at most), and 21 vacancies' formation energies by 0.03 eV on average (1.4% of their size, and 0.13 eV at most). Cells of twice the size moved 14 barriers by 0.09 eV on average (3.0% of their size, and 0.39 eV at most), and 12 vacancies' formation energies by 0.07 eV on average (2.3% of their size, and 0.29 eV at most). VASP in our DFT code's place moved 7 barriers by 0.01 eV on average (0.3% of their size, and 0.02 eV at most), and 4 vacancies' formation energies by 0.01 eV on average (0.3% of their size, and 0.02 eV at most). The search can miss a lower path or form. Of 53 routes that a test searched again, twice as hard and with other potentials, 4 ended with a saddle or a resting form over 0.1 eV lower, and 2 with one that much higher, by up to 23% of the barrier. Binding energies are less sure in proportion. The denser mesh moved 7 of them by 0.03 eV on average (9% of their size, and 0.06 eV at most), and the larger cells moved 10 by 0.04 eV (10%, and 0.14 eV at most).", "host": {"name": "Pd₂Si", "structure": "Fe₂P type", "space_group": "P-62m (189)", "r²SCAN lattice constants, Å": [6.468, 6.468, 3.505], "r²SCAN bulk modulus, GPa": 194, "supercell": "108 sites, at least 11.2 Å from their images", "formation energy, eV per atom": {"r²SCAN": -0.69, "PBEsol": -0.76, "RPBE": -0.66, "optB86b-vdW": -0.67}, "r²SCAN mean Bader charges, e": {"Pd": -0.39, "Si": 0.78}, "r²SCAN chemical potentials, in eV from the pure elements'": {"Pd-rich": {"Pd": 0.0, "Si": -2.08}, "Si-rich": {"Pd": -1.04, "Si": 0.0}}}, "values": {"migration barrier, eV": {"r²SCAN": 1.19, "PBEsol": 1.4, "RPBE": 1.07, "optB86b-vdW": 1.29}, "vacancy's formation energy, eV": {"against pure Pd": {"r²SCAN": 1.58, "PBEsol": 1.71, "RPBE": 1.44, "optB86b-vdW": 1.64}, "Pd-rich": {"r²SCAN": 1.58, "PBEsol": 1.71, "RPBE": 1.44, "optB86b-vdW": 1.64}, "Si-rich": {"r²SCAN": 0.54, "PBEsol": 0.57, "RPBE": 0.45}}, "activation energy with equilibrium vacancies, eV": {"Pd-rich": {"r²SCAN": 2.72, "PBEsol": 3.02, "RPBE": 2.46, "optB86b-vdW": 2.8}, "Si-rich": {"r²SCAN": 1.68, "PBEsol": 1.87, "RPBE": 1.46, "optB86b-vdW": 1.79}}, "binding energy of the lowest pair, eV": {"r²SCAN": 0.04, "PBEsol": 0.1, "RPBE": 0.05, "optB86b-vdW": 0.13}, "activation energy at a fixed concentration of vacancies, eV": {"r²SCAN": 1.14, "PBEsol": 1.3, "RPBE": 1.01, "optB86b-vdW": 1.17}, "the path's highest hop that moves the guest": {"in which": "the guest moves 3.21 Å", "its top over the lowest pair, eV": {"r²SCAN": 0.11, "PBEsol": 0.33, "RPBE": 0.09, "optB86b-vdW": 0.31}}, "directions": "That barrier is for travel within the (0 0 1) plane or any equivalent. A vacancy that goes further than 5.1 Å from the guest wasn't tried, and might open more directions at that barrier.", "migration barrier in all three dimensions (an upper bound), eV": {"r²SCAN": 1.41, "PBEsol": 1.6, "RPBE": 1.32, "optB86b-vdW": 1.47}}, "rates": {"about": "Each is log₁₀ of a rate in s⁻¹, as ν exp(−E/kT) with that functional's energy. ν is 3 THz, the frequency in a sine-shaped well of the limiting hop's r²SCAN height, length and mass. That leaves out the entropy and the number of equivalent hops, which can add two or more decades, and an error of 0.1 eV is 0.75 decades at 400 °C.", "one pair's passages over the highest saddle": {"100 °C": {"r²SCAN": -3.6, "PBEsol": -6.4, "RPBE": -1.9, "optB86b-vdW": -5.0}, "400 °C": {"r²SCAN": 3.6, "PBEsol": 2.0, "RPBE": 4.5, "optB86b-vdW": 2.8}, "800 °C": {"r²SCAN": 6.9, "PBEsol": 5.9, "RPBE": 7.5, "optB86b-vdW": 6.4}}}, "the lowest form, in r²SCAN": {"form": "The guest is on a site of Pd, 0.24 Å from its centre. Empty site: Pd (3.2 Å from the guest).", "guest's nearest atoms' distances, Å": {"Pd": [2.73, 2.73, 2.79, 2.79, 2.93, 2.94, 3.23, 3.51, 3.52, 3.52], "Si": [2.78, 2.81, 2.81, 2.95, 2.95]}, "guest's Bader charge, e": 0.51, "guest's Bader volume, Å³": 15.6, "guest's moment, μB": 0.0, "relaxation volume, Å³": 4.2, "atoms around the guest (x y z from it, Å)": "Pd 2.10 -0.20 1.74; Pd 2.10 -0.20 -1.74; Si -2.78 -0.19 0.00; Pd -1.77 1.25 1.77; Pd -1.77 1.25 -1.77; Si 0.59 1.68 -2.16; Si 0.59 1.68 2.17; Pd -1.74 -1.69 1.65; Pd -1.74 -1.69 -1.65; Si 0.66 -2.19 1.86; Si 0.66 -2.19 -1.86; Pd -0.69 3.16 0.00"}, "the highest saddle, in r²SCAN": {"on a hop in which": "an atom of Pd moves 2.53 Å", "guest's nearest atoms' distances, Å": {"Pd": [2.61, 2.78, 2.79, 2.82, 2.85, 2.87, 3.17, 3.34], "Si": [2.72, 2.83, 2.87, 2.9, 3.22]}, "guest's Bader charge, e": 0.51, "guest's Bader volume, Å³": 15.1, "guest's moment, μB": 0.0, "relaxation volume, Å³": 7.2, "atoms around the guest (x y z from it, Å)": "Pd 2.19 0.92 1.09; Si -2.72 -0.09 -0.03; Pd -1.67 1.35 1.77; Pd 2.19 -0.03 -1.72; Pd -1.71 1.34 -1.80; Si 0.66 1.79 -2.09; Pd -1.72 -1.59 1.62; Pd -1.67 -1.59 -1.71; Si 0.75 -2.04 -1.88; Si 0.67 -2.14 1.84; Pd 2.39 -2.08 0.15; Si 0.60 1.80 2.60; Pd -0.66 3.28 -0.09; Pd 0.04 -0.37 3.41"}, "path": {"about": "Energies here are r²SCAN's with the quicker settings, over form A, which is the lowest with the final ones. These hops can be repeated without end, and each round advances the guest by 3.23 Å along [1 1 0] on average.", "forms": {"A": {"energy, eV": 0.0, "form": "The guest is on a site of Pd, 0.24 Å from its centre. Empty site: Pd (3.2 Å from the guest)."}, "B": {"energy, eV": 0.1, "form": "The guest is on a site of Pd, 0.21 Å from its centre. Empty site: Pd (2.6 Å from the guest)."}, "C": {"energy, eV": 0.05, "form": "The guest is on a site of Pd, 0.11 Å from its centre. Empty site: Pd (3.4 Å from the guest)."}}, "hops": [{"from": "A", "to": "B", "in which": "an atom of Pd moves 2.53 Å", "top, eV": 1.25}, {"from": "B", "to": "A", "in which": "an atom of Pd moves 2.53 Å", "top, eV": 1.25}, {"from": "A", "to": "C", "in which": "an atom of Pd moves 3.33 Å", "top, eV": 0.88}, {"from": "C", "to": "A", "in which": "the guest moves 3.21 Å", "top, eV": 0.15}]}, "run_times": ["r²SCAN relaxation of the perfect supercell, in our DFT code (108 atoms): 83 s on 16 vCPUs (AMD EPYC).", "r²SCAN single points at the full cutoff, on the fine mesh with a search for lower electronic states, and on the coarse mesh, in our DFT code, 9 runs (107 to 108 atoms): 27 to 35 s each on one H100.", "single points in PBEsol, RPBE, optB86b-vdW, in our DFT code, 4 runs (107 to 108 atoms): 10 to 29 s each on one H100.", "relaxations of a reference crystal or molecule in each functional, in our DFT code, 8 runs (1 to 9 atoms): 5 to 43 s each on 8 vCPUs (AMD EPYC, AMD EPYC 9755, Intel Xeon, Intel Xeon 6975P-C).", "a search for forms and paths with the learned potential PET-OMat-S 1.0, which only proposes structures (107 atoms): 634 s on 8 vCPUs (Intel Xeon).", "a stretch of the search for the lowest path, which is many r²SCAN relaxations and elastic bands, in our DFT code (107 atoms): 306 s on one H100.", "a search for single sites' forms with the learned potential PET-OMat-S 1.0, which only proposes structures, 2 runs (107 to 108 atoms): 116 to 696 s each on 4 vCPUs (AMD EPYC, Intel Xeon).", "r²SCAN relaxations of one site, in our DFT code, 2 runs (107 to 108 atoms): 193 to 579 s each on 8 vCPUs (AMD EPYC 9755, Intel Xeon)."]}